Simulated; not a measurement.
{"formula": "SrZrN2", "space_group": "I4_1/amd", "property": "relaxed structure and formation energy", "method": {"name": "r²SCAN", "program": "dft", "known_error": "On compounds other than oxides and halides in our tests, it missed measured formation enthalpies by 0.06 eV per atom and volumes by 1.6% on average. Its competing phases and elements may have used any of our builds. Put on one zero, their energies agreed within 0.13 meV per atom in nine of ten, but about one magnetic run in fifty ended in another state."}, "notes": ["A learned potential took the relaxation's first steps, and DFT finished it. No distortion of lower symmetry was looked for, except any that an order of spins or orbitals brings, so the crystal may be unstable against one.", "The hull is built from a list of measured and predicted phases of these elements, in the same method. Most of those were relaxed by a learned potential and then loosely by DFT, which in a few left the potential's cell as it was.", "In our tests the cohesive energies of 22 transition metals missed by 0.4 eV per atom on average, and a compound carries its elements' errors in proportion.", "The formation energy is relative to fcc Sr (ferromagnetic in r²SCAN, unlike the real metal; the moments lower that metal by about 8 meV per Sr atom), ω-Zr (lower in r²SCAN than its usual form) and N₂ molecules."], "caution": "Some of these results are doubtful; see the notes after them.", "values": {"formation_energy_eV_per_atom": -1.351, "energy_above_hull_meV_per_atom": 212, "cohesive_energy_eV_per_atom": 5.62, "band_gap_eV": 0.2, "gap_is_direct": false, "least_direct_gap_eV": 0.26, "density_g_per_cm3": 5.82, "volume_Å3_per_atom": 14.75, "magnetic_order": "none", "dimensions_of_bonding": 3, "is_polar": false, "nearest_neighbours_Å": {"Zr–N": 2.18, "Sr–N": 2.47}, "neighbours": {"Sr": "6 N (4 at 2.47 and 2 at 2.74 Å) [SrN₆ octahedron, uneven bonds, angles 83 to 97°]", "Zr": "6 N (2 at 2.18 and 4 at 2.47 Å, the nearest two 180° apart), 8 Sr (4 at 3.46 and 4 at 3.47 Å) and 4 Zr at 3.47 Å [ZrN₆ octahedron, uneven bonds, angles 83 to 97°]", "N": "3 Zr (1 at 2.18 and 2 at 2.47 Å) and 3 Sr (2 at 2.47 and 1 at 2.74 Å)"}, "shortest_distances_of_other_pairs_Å": {"Sr–Sr": 3.47}, "lowest_mixture_of_other_formulas": [{"formula": "SrZr4N6", "space_group": "Cmcm", "share_of_atoms": 0.55, "formation_energy_eV_per_atom": -1.759, "structure_is_from": "Alexandria"}, {"formula": "Sr4ZrN4", "space_group": "P-1", "share_of_atoms": 0.45, "formation_energy_eV_per_atom": -1.128, "structure_is_from": "the Materials Project"}], "energy_above_that_mixture_meV_per_atom": 124}, "structure": {"origin_choice": 2, "cell": {"a": 4.9, "c": 9.833}, "sites": [["Sr", "4a", 0, 0.75, 0.125], ["Zr", "4b", 0, 0.25, 0.375], ["N", "8e", 0, 0.25, 0.1536]], "relaxed_in": "r²SCAN", "before_relaxation": {"source": "a guess, made by putting other elements into another crystal's structure, and relaxing or resizing it with learned potentials", "space_group": "I4_1/amd", "origin_choice": 2, "cell": {"a": 4.895, "c": 9.872}, "sites": [["Sr", "4a", 0, 0.75, 0.125], ["Zr", "4b", 0, 0.25, 0.375], ["N", "8e", 0, 0.25, 0.1542]]}}, "notes_on_the_results": {"notes": ["With a gap as narrow as this crystal's, r²SCAN can put the wrong valley lowest, as it does in Ge.", "Through its 6 N, Sr shares edges with 4 Sr and 8 Zr, and corners with 4 Sr (Sr–N–Sr 167°) and 2 Zr. Through its 6 N, Zr shares edges with 8 Sr and 4 Zr, and corners with 2 Sr and 4 Zr (Zr–N–Zr 167°).", "The crystal lies 212 meV per atom above another structure of this formula, one from the Materials Project in space group P4/nmm. That structure has a formation energy of −1.563 eV per atom and 17.0 Å³ per atom, and is listed with 8 atoms in its primitive cell. On its own mesh of k-points, that structure's gap is 1.7 eV in r²SCAN.", "Another structure of this formula, one from the Materials Project in space group R-3m, lies 208 meV per atom below the crystal.", "The relaxed crystal is itself among the listed phases, one built by analogy with a form of MgZrN₂.", "No moments survive from a start with parallel spins.", "The band gap is indirect, from a point near k = (0.11, 0.11, 0) to Γ. At their nearest, the two edges' k-points lie 0.20 Å⁻¹ apart. The least direct gap lies at Γ. Here k is in the reciprocal axes of the conventional cell.", "In r²SCAN, a gap as narrow as this crystal's is often half the real one, or less."]}, "run_times": {"relaxation_and_ground_state": ["The learned potential PET-MAD, first guess at the structure, which DFT may not use (8 atoms): 13 s on 4 vCPUs (AMD EPYC).", "r²SCAN single point, 5 runs (8 atoms): from 5 s (5×5×5 k-mesh, light settings) to 14 s (8×8×8 k-mesh) on 4 vCPUs (AMD EPYC), summing to 40 s.", "r²SCAN relaxation (8 atoms, 147 k-points, 6 steps): 10 s on 4 vCPUs (AMD EPYC).", "r²SCAN single point with band energies, 4 runs (8 atoms, 200 k-points): from 6 s (bands at 8 k-points) to 11 s (bands at 113 k-points) on 4 vCPUs (AMD EPYC), summing to 30 s.", "Together these used 6.2 vCPU-minutes."]}}